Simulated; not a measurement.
{"material": "amorphous B₀.₆Y₀.₄O₁.₅ on 4H-SiC", "family": "amorphous insulators on GaN and silicon carbide", "design": {"channel": "4H-SiC", "host": "B", "guest": "Y", "share": 0.4, "nitrogen": 0}, "what": "band alignment of amorphous B₀.₆Y₀.₄O₁.₅ on 4H-SiC(0001)", "method": "The line-up is the mean of 10 stacks in r²SCAN, and the insulator's edges are the median of 6 vibrating cells in dielectric-dependent PBE0. All were quenched with the learned potential PET-MAD. The channel's edges are HSE06's, with spin–orbit coupling. The code is our DFT code, but for the channel's lattice and spin–orbit shift and the permittivity, which are VASP's. The interfaces are abrupt, with no interlayer. A stack has a gap if r²SCAN gives it over 0.3 eV at its one k-point. The others are averaged in, and the barriers are unsound if they are the majority. The optical permittivity is from r²SCAN in VASP.", "check_against_measurements": {"summary": "Barriers for holes were compared with 18 photoemission values from three groups, mostly of simple oxides on GaN. A change of insulator within one group's values was 0.63 eV off, against 1.03 eV for predicting no change, but among the metal oxides alone it was hardly better than predicting no change. Barriers for electrons failed the same check (1.6 eV off, no better than no change), and oxynitrides, the interface's own dipole and the other properties are unchecked.", "properties": {"barrier for holes": {"bar": "missed, with an error in a change of 0.63 eV, where 0.5 was allowed and predicting no change gives 1.03", "least_change_taken_as_resolved": "0.65 eV"}}, "failed": {"barrier for electrons": "an error in a change of 1.63 eV, against a bar of 0.50 and 1.60 for predicting no change"}}, "known_limit": "Against 12 measured cases on GaN and SiC, ten of this method's conduction edges were within about 0.8 eV, as often high as low. MgO's was about 3 eV too low, and that of an oxide of Al and Ti 1.5 eV too high. So a change in the barrier for electrons between insulators was no better than predicting none.", "caveats": ["By our own rule, a cell is partly crystallised if its cations' strongest Bragg peak is over half a perfect crystal's. Glassy ones have 0.15 to 0.4 of it, and some lie between.", "The hybrid's gaps of these glasses can miss those of real films by about 2 eV either way. Silica's is 9.9 eV against a measured 8.9 (Afanas'ev and Stesmans, 2000), and MgO's barriers on GaN are 2.3 eV for holes and 0.1 for electrons, against a measured 1.2 and 2.8 (Supardan and colleagues, 2019)."], "percent_of_stacks_with_a_gap": 100.0, "channel_gap_ev": 3.137, "values": {"electron_barrier_ev": 1.808, "hole_barrier_ev": 2.805, "insulator_gap_ev": 7.75, "density_g_cm3": 3.385, "optical_permittivity": 2.825}, "standard_errors_of_sampling": {"electron_barrier_ev": 0.085, "hole_barrier_ev": 0.075, "insulator_gap_ev": 0.068, "density_g_cm3": 0.024, "optical_permittivity": 0.02}, "partly_crystallised_but_counted_with_the_rest": {"stacks": "0 of 10", "cells_of_the_glass": "0 of 6"}, "definitions": "The barrier for holes is the channel's valence edge less the insulator's, and that for electrons is the insulator's conduction edge less the channel's. By our own rule, the glass's valence edge passes over one filled level for every 20 anions, which in oxides usually puts it 0.2 to 0.7 eV under the highest, and with nitrogen can put it further. Its conduction edge passes over up to as many empty levels that are spread over fewer than ten atoms.", "run_times": ["r²SCAN and HSE06 on the channel's crystal in our DFT code (8 atoms): 8 s on 16 vCPUs (Intel Xeon).", "melt, quench and vibrations of the glass with PET-MAD, 6 runs (120 atoms): 2,183 to 2,695 s each on 4 vCPUs (AMD EPYC).", "r²SCAN relaxation of the glass in our DFT code, 6 runs (120 atoms): 312 to 987 s each on 16 vCPUs (Intel Xeon).", "levels of the glass in our DFT code, once with HSE06 and twice with dielectric-dependent PBE0, 6 runs (120 atoms): 339 to 738 s each on 16 vCPUs (Intel Xeon).", "melt and quench of the insulator on the channel with PET-MAD, 10 runs (285 atoms): 824 to 1,957 s each on 16 vCPUs (AMD EPYC, Intel Xeon).", "r²SCAN relaxation of the stack in our DFT code, 10 runs (381 atoms): 216 to 492 s each on 16 vCPUs (Intel Xeon)."]}